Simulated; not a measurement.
{"material": "TiIr₃ on InP(001)", "family": "metallic compounds on III–V and II–VI semiconductors", "design": {"semiconductor": "InP", "face": "(001)", "contact": "TiIr3"}, "name": "TiIr₃ on InP(001)", "semiconductor": "InP", "semiconductor_face": "(001)", "contact": "TiIr3", "contact_structure": "relaxed from COD 1523588", "contact_space_group": "Pm-3m", "spin": "none, so any magnetic order is left out", "terminating_element": null, "segregated_element": null, "method": "Periodic cells of alternating semiconductor and contact, each with two interfaces and its own orientation of the contact, which takes the strain. The learned potential PET-MAD chose each cell's endings and arrangement. Our DFT code then relaxed all but the semiconductor's middle in r²SCAN (PAW, 480 eV). A barrier joins r²SCAN's Fermi level to the bulk's HSE06 band edges through the electrostatic potential in that middle, with spin–orbit coupling in the valence edge. It and the interface energy are means of the cell's two interfaces. The interface energy is against the bulk semiconductor and the strained contact, whose strain energy is the learned potential's, at the chemical potentials given, which are in the middle of any range that is left free, and against the pure element for any added atoms. That with no reservoir has each cell at the potentials that favour it least, of those that the two crystals allow. A relaxation has settled once its forces are under 0.12 eV/Å and the next step promises under 0.03 eV, or once they are under 0.35 eV/Å and two steps have gained under 0.03 eV.", "check_against_measurements": {"summary": "This method failed its comparison with measurements on such contacts. Against 47 published barriers of cleanly laid contacts on III–V crystals, nearly all pure metals and two on an antimony-covered face, it was 0.30 eV off (root mean square), and 0.19 eV too low on average. The difference between two contacts on one crystal was 0.22 eV off, which is worse than the 0.17 eV of predicting none, though the difference between two semiconductors under one metal did beat that. These compounds, the ordered alloys and interface energies are unchecked. So these values are this method's, and aren't known to be a real contact's.", "properties": {}}, "notes": ["with one cell, the barrier is that of the arrangement found, and another search could give a different one", "every interface is clean and at 0 K; the search lets the outer 3 to 4 Å of each crystal mix, which for a reactive metal can take up most or all of the contact, as that may be only 11 Å thick", "the search is short and can miss the lowest arrangement, and the barriers have no image lowering or band bending", "the k-mesh is shifted to leave out the zone's centre, so states at a band's very edge aren't sampled; a negative barrier means that the Fermi level lies in the band, and its size is rough", "VASP supplied the band edges' small steps from the k-mesh to the true extrema, and the spin–orbit shift"], "caution": "Some of these results are doubtful; see the notes after them.", "electron_barrier_eV": 0.44, "hole_barrier_eV": 0.9, "hse06_band_gap_eV": 1.34, "interface_energy_J_per_m2": 0.72, "interface_energy_with_no_reservoir_J_per_m2": 1.07, "values_are": "means over the cells", "cells_without_a_result": 0, "barrier_standard_error_eV": 0.17, "barrier_standard_error_is": "from the difference between a cell's two interfaces", "chemical_potentials_against_the_elements_eV": {"In": -0.38, "P": -0.38, "Ti": -1.57, "Ir": -0.52}, "cells": [{"contact_face": "(100)", "contact_strains_percent": [-3.0, -3.0], "area_angstrom2": 69.7, "formula": "In32Ir57P36Ti20", "electron_barrier_eV": 0.44, "hole_barrier_eV": 0.9, "interface_energy_J_per_m2": 0.72, "rough_electron_barriers_at_the_semiconductors_upper_and_lower_faces_from_the_field_in_its_middle_eV": [0.27, 0.61], "k_mesh": [4, 4, 1], "largest_force_eV_per_angstrom": 0.118, "relaxation_settled": true, "thickest_mixed_layer_angstrom": 0.4, "contact_atoms": 77, "contact_atoms_over_3.6_angstrom_from_the_semiconductors": 47, "structure_from_the_learned_potential": {"lattice_angstrom": [[8.349, 0.0, 0.0], [0.0, 8.349, 0.0], [-0.014, -2.166, 40.159]], "species": ["Ti", "Ir", "Ti", "Ir", "Ir", "Ti", "Ti", "Ir", "Ir", "Ti", "Ir", "Ir", "Ir", "Ir", "Ir", "P", "P", "P", "Ir", "Ir", "P", "In", "In", "In", "In", "P", "P", "P", "P", "In", "In", "In", "In", "P", "P", "P", "P", "In", "In", "In", "In", "P", "P", "P", "P", "In", "In", "In", "In", "P", "P", "P", "P", "In", "In", "In", "In", "P", "P", "P", "P", "In", "In", "In", "In", "P", "P", "P", "P", "In", "In", "In", "In", "P", "P", "P", "P", "In", "In", "In", "In", "P", "P", "P", "P", "Ir", "Ir", "Ir", "Ir", "Ir", "Ti", "Ti", "Ti", "Ti", "Ti", "Ir", "Ir", "Ir", "Ir", "Ir", "Ir", "Ir", "Ir", "Ir", "Ir", "Ti", "Ti", "Ti", "Ti", "Ti", "Ir", "Ir", "Ir", "Ir", "Ir", "Ir", "Ir", "Ir", "Ir", "Ir", "Ir", "Ir", "Ir", "Ir", "Ir", "Ti", "Ti", "Ti", "Ti", "Ti", "Ir", "Ir", "Ir", "Ir", "Ir", "Ir", "Ir", "Ir", "Ir", "Ir", "Ir", "Ir", "Ir", "Ir", "Ir"], "cartesian_positions_angstrom": [[2.098, 0.085, -14.989], [4.597, 7.614, -14.914], [5.401, 1.741, -14.958], [7.94, 0.883, -14.903], [1.258, 5.908, -14.896], [7.139, 6.749, -14.925], [3.772, 5.148, -14.933], [2.93, 2.596, -14.867], [6.253, 4.24, -14.836], [0.44, 3.402, -14.877], [2.747, 6.864, -12.946], [2.121, 4.246, -12.934], [1.382, 1.624, -12.891], [5.539, 6.173, -12.853], [6.99, 2.268, -12.79], [5.304, 3.951, -12.757], [8.065, 0.053, -12.734], [4.512, 8.259, -12.684], [0.08, 6.097, -12.422], [4.059, 2.124, -12.404], [0.093, 3.806, -11.99], [1.957, 6.317, -10.421], [6.539, 6.207, -10.377], [2.338, 2.093, -10.324], [5.879, 2.033, -10.29], [2.106, 4.219, -8.888], [6.26, 8.29, -8.862], [2.078, 0.008, -8.842], [6.257, 4.143, -8.842], [4.173, 4.202, -7.382], [4.176, 8.317, -7.376], [0.014, 4.154, -7.409], [-0.012, 8.369, -7.375], [4.174, 6.258, -5.88], [4.175, 2.085, -5.918], [-0.0, 6.254, -5.917], [0.004, 2.094, -5.894], [6.262, 2.087, -4.428], [6.262, 6.262, -4.428], [2.087, 2.087, -4.428], [2.087, 6.262, -4.428], [6.262, 4.174, -2.952], [6.262, 0.0, -2.952], [2.087, 4.174, -2.952], [2.087, 0.0, -2.952], [0.0, 8.349, -1.476], [0.0, 4.174, -1.476], [4.174, 8.349, -1.476], [4.174, 4.174, -1.476], [0.0, 2.087, 0.0], [0.0, 6.262, 0.0], [4.174, 2.087, 0.0], [4.174, 6.262, 0.0], [2.087, 6.262, 1.476], [2.087, 2.087, 1.476], [6.262, 6.262, 1.476], [6.262, 2.087, 1.476], [2.087, 0.0, 2.952], [2.087, 4.174, 2.952], [6.262, 0.0, 2.952], [6.262, 4.174, 2.952], [4.174, 4.174, 4.428], [4.174, 8.349, 4.428], [0.0, 4.174, 4.428], [0.0, 0.0, 4.428], [4.145, 6.285, 5.913], [4.166, 2.062, 5.917], [0.031, 6.237, 5.914], [0.01, 2.111, 5.915], [6.263, 2.089, 7.366], [6.262, 6.264, 7.319], [2.087, 2.09, 7.408], [2.087, 6.263, 7.449], [5.994, 4.202, 8.824], [6.531, 8.325, 8.824], [1.891, 0.025, 8.928], [2.285, 4.152, 8.929], [4.249, 0.002, 9.806], [8.274, 4.176, 9.806], [4.225, 4.179, 10.851], [8.296, 8.348, 10.853], [4.507, 1.575, 11.823], [8.018, 2.602, 11.824], [3.702, 6.998, 11.887], [0.472, 5.528, 11.886], [4.584, 5.415, 13.34], [7.938, 7.105, 13.341], [6.263, 2.086, 13.378], [1.166, 3.753, 13.386], [3.011, 0.421, 13.388], [5.496, 7.927, 13.508], [7.032, 4.593, 13.511], [2.089, 6.26, 13.555], [0.483, 1.172, 13.574], [3.694, 2.999, 13.576], [6.264, 6.261, 15.357], [2.087, 2.087, 15.383], [7.922, 2.916, 15.384], [4.606, 1.256, 15.384], [5.414, 3.758, 15.387], [7.11, 0.415, 15.387], [0.395, 5.42, 15.391], [3.783, 7.101, 15.391], [1.277, 7.913, 15.398], [2.902, 4.609, 15.4], [3.762, 2.917, 17.402], [0.411, 1.259, 17.401], [5.423, 7.939, 17.4], [2.088, 6.263, 17.411], [7.1, 4.586, 17.4], [6.262, 2.086, 17.359], [2.919, 0.413, 17.362], [7.928, 7.094, 17.352], [4.598, 5.428, 17.353], [1.256, 3.76, 17.362], [4.593, 1.252, 19.347], [1.252, 7.934, 19.344], [6.264, 6.263, 19.344], [2.927, 4.591, 19.344], [7.934, 2.923, 19.346], [5.43, 3.757, 19.345], [2.088, 2.088, 19.336], [7.096, 0.42, 19.345], [3.759, 7.097, 19.349], [0.417, 5.429, 19.348], [3.758, 2.921, 21.312], [0.417, 1.256, 21.312], [5.43, 7.934, 21.314], [2.083, 6.268, 21.3], [7.098, 4.592, 21.309], [6.262, 2.086, 21.33], [2.924, 0.428, 21.331], [7.933, 7.105, 21.329], [4.594, 5.42, 21.325], [1.256, 3.752, 21.324], [4.597, 1.257, 23.327], [1.242, 7.95, 23.306], [6.262, 6.262, 23.309], [2.933, 4.584, 23.284], [7.934, 2.918, 23.304], [5.444, 3.75, 23.309], [2.085, 2.089, 23.309], [7.086, 0.426, 23.312], [3.742, 7.104, 23.284], [0.424, 5.423, 23.294]]}, "structure_relaxed_in_r2scan": {"lattice_angstrom": [[8.349, 0.0, 0.0], [0.0, 8.349, 0.0], [-0.028, -2.168, 40.215]], "species": ["Ti", "Ir", "Ti", "Ir", "Ir", "Ti", "Ti", "Ir", "Ir", "Ti", "Ir", "Ir", "Ir", "Ir", "Ir", "P", "P", "P", "Ir", "Ir", "P", "In", "In", "In", "In", "P", "P", "P", "P", "In", "In", "In", "In", "P", "P", "P", "P", "In", "In", "In", "In", "P", "P", "P", "P", "In", "In", "In", "In", "P", "P", "P", "P", "In", "In", "In", "In", "P", "P", "P", "P", "In", "In", "In", "In", "P", "P", "P", "P", "In", "In", "In", "In", "P", "P", "P", "P", "In", "In", "In", "In", "P", "P", "P", "P", "Ir", "Ir", "Ir", "Ir", "Ir", "Ti", "Ti", "Ti", "Ti", "Ti", "Ir", "Ir", "Ir", "Ir", "Ir", "Ir", "Ir", "Ir", "Ir", "Ir", "Ti", "Ti", "Ti", "Ti", "Ti", "Ir", "Ir", "Ir", "Ir", "Ir", "Ir", "Ir", "Ir", "Ir", "Ir", "Ir", "Ir", "Ir", "Ir", "Ir", "Ti", "Ti", "Ti", "Ti", "Ti", "Ir", "Ir", "Ir", "Ir", "Ir", "Ir", "Ir", "Ir", "Ir", "Ir", "Ir", "Ir", "Ir", "Ir", "Ir"], "cartesian_positions_angstrom": [[2.104, 0.083, -14.993], [4.605, 7.623, -14.917], [5.413, 1.744, -14.946], [7.948, 0.881, -14.9], [1.269, 5.914, -14.892], [7.151, 6.752, -14.908], [3.779, 5.137, -14.926], [2.95, 2.598, -14.87], [6.289, 4.252, -14.862], [0.473, 3.384, -14.909], [2.761, 6.849, -12.943], [2.112, 4.252, -12.892], [1.437, 1.594, -12.895], [5.547, 6.166, -12.873], [7.03, 2.28, -12.783], [5.33, 3.937, -12.817], [8.117, 0.062, -12.756], [4.517, 8.254, -12.705], [0.069, 6.141, -12.422], [4.077, 2.124, -12.429], [0.05, 3.87, -12.107], [1.974, 6.314, -10.418], [6.523, 6.21, -10.385], [2.367, 2.097, -10.333], [5.881, 2.042, -10.295], [2.094, 4.217, -8.89], [6.256, 8.292, -8.882], [2.074, 0.011, -8.86], [6.239, 4.151, -8.852], [4.16, 4.201, -7.377], [4.17, 8.319, -7.386], [-0.003, 4.155, -7.406], [-0.015, 8.366, -7.384], [4.172, 6.263, -5.882], [4.173, 2.084, -5.919], [-0.003, 6.256, -5.919], [0.001, 2.091, -5.898], [6.262, 2.087, -4.428], [6.262, 6.262, -4.428], [2.087, 2.087, -4.428], [2.087, 6.262, -4.428], [6.262, 4.174, -2.952], [6.262, 0.0, -2.952], [2.087, 4.174, -2.952], [2.087, 0.0, -2.952], [0.0, 8.349, -1.476], [0.0, 4.174, -1.476], [4.174, 8.349, -1.476], [4.174, 4.174, -1.476], [0.0, 2.087, 0.0], [0.0, 6.262, 0.0], [4.174, 2.087, 0.0], [4.174, 6.262, 0.0], [2.087, 6.262, 1.476], [2.087, 2.087, 1.476], [6.262, 6.262, 1.476], [6.262, 2.087, 1.476], [2.087, 0.0, 2.952], [2.087, 4.174, 2.952], [6.262, 0.0, 2.952], [6.262, 4.174, 2.952], [4.174, 4.174, 4.428], [4.174, 8.349, 4.428], [0.0, 4.174, 4.428], [0.0, 0.0, 4.428], [4.146, 6.284, 5.906], [4.172, 2.063, 5.909], [0.03, 6.24, 5.906], [0.004, 2.112, 5.909], [6.262, 2.09, 7.379], [6.262, 6.264, 7.32], [2.088, 2.089, 7.394], [2.088, 6.263, 7.442], [6.022, 4.208, 8.836], [6.504, 8.321, 8.835], [1.86, 0.025, 8.913], [2.317, 4.153, 8.913], [4.21, 0.022, 9.801], [8.317, 4.16, 9.801], [4.268, 4.209, 10.862], [8.258, 8.323, 10.862], [4.491, 1.586, 11.83], [8.036, 2.596, 11.831], [3.691, 7.021, 11.891], [0.487, 5.509, 11.891], [4.605, 5.453, 13.337], [7.92, 7.078, 13.335], [6.264, 2.09, 13.364], [1.154, 3.747, 13.382], [3.022, 0.435, 13.381], [5.507, 7.943, 13.499], [7.019, 4.587, 13.499], [2.089, 6.265, 13.564], [0.506, 1.15, 13.558], [3.672, 3.032, 13.557], [6.264, 6.266, 15.366], [2.09, 2.091, 15.372], [7.922, 2.927, 15.392], [4.603, 1.255, 15.392], [5.42, 3.753, 15.363], [7.105, 0.428, 15.361], [0.392, 5.421, 15.394], [3.786, 7.109, 15.393], [1.275, 7.909, 15.401], [2.902, 4.621, 15.403], [3.764, 2.92, 17.414], [0.413, 1.262, 17.412], [5.428, 7.94, 17.408], [2.09, 6.266, 17.424], [7.098, 4.591, 17.409], [6.263, 2.09, 17.375], [2.917, 0.42, 17.378], [7.931, 7.103, 17.362], [4.598, 5.43, 17.362], [1.259, 3.762, 17.377], [4.592, 1.256, 19.368], [1.251, 7.935, 19.374], [6.264, 6.268, 19.372], [2.928, 4.595, 19.37], [7.935, 2.926, 19.367], [5.433, 3.764, 19.37], [2.09, 2.089, 19.366], [7.092, 0.421, 19.369], [3.761, 7.102, 19.365], [0.416, 5.431, 19.365], [3.763, 2.924, 21.336], [0.415, 1.257, 21.335], [5.43, 7.932, 21.348], [2.084, 6.265, 21.329], [7.098, 4.6, 21.34], [6.265, 2.091, 21.368], [2.925, 0.427, 21.37], [7.933, 7.108, 21.361], [4.594, 5.427, 21.357], [1.252, 3.756, 21.353], [4.592, 1.248, 23.356], [1.24, 7.949, 23.354], [6.259, 6.262, 23.363], [2.929, 4.582, 23.331], [7.93, 2.927, 23.335], [5.441, 3.745, 23.356], [2.087, 2.095, 23.358], [7.089, 0.429, 23.361], [3.747, 7.098, 23.335], [0.424, 5.421, 23.339]]}}], "notes_on_the_results": {"notes": ["in cell 1 the two interfaces together are rich in the semiconductor's anions, as the search could choose among a face's endings and add atoms; a real contact with fewer to draw on could have another barrier", "the search could add or remove atoms at the chemical potentials given, as if from a reservoir, and the interface energy includes what that gained; had the two crystals been their only source, with pure elements left over, the same cells would give 1.07 J/m², or less if those elements reacted in turn"]}, "run_times": ["structure search with the learned potential PET-MAD (145 atoms): 578 s on 16 vCPUs (Intel Xeon).", "r²SCAN relaxation in our DFT code (145 atoms): 204 s on 16 vCPUs (AMD EPYC).", "r²SCAN single point in our DFT code (145 atoms): 1,023 s on 16 vCPUs (AMD EPYC)."]}